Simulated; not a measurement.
{"formula": "Rb2Pt3S4", "space_group": "Fmmm", "property": "refractive index and optical absorption", "method": {"name": "r²SCAN+rVV10 by independent particles, moved to HSE06's gap, without excitons, local fields, phonons or spin–orbit coupling", "program": "dft", "known_error": "In our tests on 54 crystals with direct gaps over 1.2 eV, it missed the refractive index measured below the gap by 3% on average, while Abbe numbers were about a quarter too high, and absorption near the edge was often only half the measured."}, "notes": ["If p, d or f levels of Pt form a band edge, spin–orbit coupling mixes them, which can brighten a weak or forbidden transition, though not one that parity forbids, and can shrink the spread between polarisations.", "The onsets share the error of HSE06's gap. In our tests on nine compounds of Pd, Pt or Ir without moments, none an oxide, fluoride or chloride, HSE06 missed the measured gap by 0.3 eV on average, either way.", "Coordinates of k are in the reciprocal axes of the conventional cell.", "The remaining notes are on the crystal's structure and ground state.", "The gap in r²SCAN+rVV10 is typically 20 to 30% too narrow, by our tests."], "structure": {"cell": {"a": 6.344, "b": 10.894, "c": 12.715}, "sites": [["Rb", "8i", 0, 0, 0.3479], ["Pt", "4a", 0, 0, 0], ["Pt", "8e", 0.25, 0.25, 0], ["S", "16m", 0, 0.1671, 0.1172]], "relaxed_in": "r²SCAN+rVV10", "starting_structure": "a measured one from the Crystallography Open Database"}, "values": {"refractive_index_at_long_wavelengths": 2.5, "electronic_permittivity": 6.27, "refractive_index_at_589_nm": 2.72, "refractive_index_at_589_nm_by_polarisation": {"along a": 2.73, "along b": 2.75, "along c": 2.67}, "birefringence_at_long_wavelengths": 0.133, "birefringence_at_589_nm": 0.074, "abbe_number": null, "onset_of_direct_absorption_at_1_per_μm_eV": 2.57, "onset_above_band_gap_eV": 0.2, "onset_of_direct_absorption_at_10_per_μm_eV": 3.05, "direct_absorption_at_589_nm_per_μm": 0, "efficiency_of_an_ideal_solar_cell_0.5_μm_thick_by_direct_absorption_percent": 10.0}, "ground_state": {"method": "r²SCAN+rVV10", "program": "dft", "energy_above_hull_meV_per_atom": 16, "magnetic_order": "none"}, "notes_on_the_results": {"notes": ["Every transition is moved up by 0.85 eV, which makes the least direct gap 2.55 eV, as in HSE06. The band gap in HSE06 is 2.37 eV, and without phonons nothing is absorbed between the two.", "The transition across r²SCAN+rVV10's least direct gap, at a point near k = (0, 0.86, 1), is weak: its Kane energy 2|p|²/m is 0.50 eV, as a mean over polarisations (0.00 along a, 0.00 along b and 1.5 along c). The first transition at that point whose mean Kane energy is 1 eV or more lies 1.09 eV higher.", "Some polarisation reaches 1 per μm at 2.55 eV, and at 3.00 eV all of them do, a spread of 0.45 eV. By axis, it is first reached at 3.00 eV along a, 2.78 eV along b and 2.55 eV along c.", "Up to 10 eV, the mean ε₂, smoothed, has peaks of 11 at 4.1 eV, 11 at 4.5 eV, 5.9 at 6.0 eV and 4.7 at 8.6 eV.", "The mean index rises by 0.2894 from 656 to 486 nm, for an Abbe number of 5.9, which doesn't count, since the crystal absorbs at or near those wavelengths.", "Sunlight (AM1.5G) offers 7.9 mA/cm² above the band gap of 2.37 eV, of which a film 500 nm thick on a mirror, with no reflection at its front, absorbs 5.3 by direct transitions. With only the radiative loss of a perfect absorber with that gap, a film's efficiency would be 10.0%."]}, "run_times": {"this_property": ["HSE06 single point with band energies (9 atoms, 45 k-points, bands at 7 k-points): 19 s on 16 vCPUs (AMD EPYC).", "r²SCAN+rVV10 single point with independent-particle optics, 2 runs (9 atoms, 105 k-points): 22 s (1 k-point for the optics, 32 empty bands) and 1.9 min (56 empty bands) on 4 vCPUs (AMD EPYC).", "Together these used 14 vCPU-minutes."]}}